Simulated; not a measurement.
{"formula": "RbPmTe2", "space_group": "R-3m", "property": "relaxed structure and formation energy", "method": {"name": "r²SCAN+rVV10", "program": "our DFT code"}, "notes": ["A learned potential took the relaxation's first steps, and DFT finished it. No distortion of lower symmetry was looked for, except any that an order of spins or orbitals brings, so the crystal may be unstable against one.", "The values with spin–orbit coupling rest on a further run, with no atom moved. All the others leave it out. In our tests on six compounds, our DFT code and VASP differed by 0.01 eV per atom on average in the coupling's effect on the formation energy.", "The hull is built from a list of measured and predicted phases of these elements, in the same method. Most of those were relaxed by a learned potential and then loosely by DFT, which in a few left the potential's cell as it was.", "The density takes Pm's mass number as 145.", "The formation energy is relative to bcc Rb, double hcp Pm and trigonal Te.", "Pm is calculated as trivalent, with its 4f electrons held in the core, so their moment and levels are left out. Its PAW file is pslibrary's, regenerated with an added f projector that was set by agreement with VASP.", "Holding 4f in the core leaves false steps in formation energy from one lanthanide to the next. The energy above the hull mostly cancels these steps. A frozen 4f shell overstates the lanthanides' contraction. In our r²SCAN tests against measured cells, insulators' volumes were typically 2% too large with Pr or Nd and 1 to 2% too small with Dy to Tm, against 0.5% too large with Y, La or Lu.", "Promethium has no stable isotope, so this crystal is radioactive.", "The gap in r²SCAN+rVV10 is typically 20 to 30% too narrow, by our tests.", "With spin–orbit coupling a gap in r²SCAN+rVV10 is usually too narrow, so it needn't be nearer the real one than the gap without.", "Its values with spin–orbit coupling are our DFT code's without it, plus the changes that VASP finds in r²SCAN, since our DFT code can't add it with our PAW files that hold 4f electrons in the core."], "caution": "Some of these results are doubtful; see the notes after them.", "values": {"formation_energy_eV_per_atom": -1.671, "energy_above_hull_meV_per_atom": 0, "band_gap_eV": 1.53, "gap_is_direct": false, "least_direct_gap_eV": 2.29, "density_g_per_cm3": 5.25, "volume_Å3_per_atom": 38.37, "magnetic_order_without_4f_moments": "none", "formation_energy_with_spin_orbit_eV_per_atom": -1.658, "band_gap_with_spin_orbit_eV": 1.24, "least_direct_gap_with_spin_orbit_eV": 2.08, "dimensions_of_bonding": 3, "is_polar": false, "nearest_neighbours_Å": {"Pm–Te": 3.17, "Rb–Te": 3.62}, "neighbours": {"Rb": "6 Te at 3.62 Å [RbTe₆ octahedron, angles 78 to 102°]", "Pm": "6 Te at 3.17 Å [PmTe₆ octahedron]", "Te": "3 Pm at 3.17 Å and 3 Rb at 3.62 Å"}, "lowest_mixture_of_other_formulas": [{"formula": "Pm2Te3", "space_group": "Pnma", "share_of_atoms": 0.625, "formation_energy_eV_per_atom": -1.732, "structure_is_by_analogy": true}, {"formula": "Rb2Te", "space_group": "Pnma", "share_of_atoms": 0.375, "formation_energy_eV_per_atom": -1.198, "structure_is_from": "the Materials Project"}], "energy_above_that_mixture_meV_per_atom": -139}, "structure": {"cell": {"a": 4.58, "c": 25.342}, "sites": [["Rb", "3a", 0, 0, 0], ["Pm", "3b", 0, 0, 0.5], ["Te", "6c", 0, 0, 0.2356]], "relaxed_in": "r²SCAN+rVV10", "before_relaxation": {"source": "a calculated one from the Alexandria database", "space_group": "R-3m", "cell": {"a": 4.623, "c": 25.708}, "sites": [["Rb", "3a", 0, 0, 0], ["Pm", "3b", 0, 0, 0.5], ["Te", "6c", 0, 0, 0.2346]]}}, "notes_on_the_results": {"notes": ["Through its 6 Te, Pm shares edges with 6 Pm. That count leaves out Rb.", "Another structure of this formula, one built by analogy with a form of RbYTe₂, in space group P6_3/mmc, lies 4 meV per atom above the crystal, which counts as a tie, and has nearly the same volume.", "The relaxed crystal is itself among the listed phases, one built by analogy with a form of RbSmTe₂.", "No moments survive from a start with parallel spins.", "The band gap is indirect, from Γ to the zone-boundary point k = (0, 0.5, 1). The least direct gap lies at the zone-boundary point k = (0, 0.5, 1). Here k is in the reciprocal axes of the conventional cell.", "In VASP's r²SCAN, the gap with spin–orbit coupling is 1.29 eV, against 1.58 eV without it. Its band edges weren't searched for again with spin–orbit coupling, so its gap with that may be too wide."], "on_the_method": {"known_error": "On compounds with a large volume per atom in our tests, it missed measured formation enthalpies by 0.06 eV per atom and volumes by 1.7% on average. Its competing phases and elements may have used any of our builds. Put on one zero, their energies agreed within 0.13 meV per atom in nine of ten, but about one magnetic run in fifty ended in another state."}}, "run_times": {"relaxation_and_ground_state": ["The learned potential PET-OMat, first guess at the structure, which DFT may not use (4 atoms): 6 s on 4 vCPUs (AMD EPYC).", "Our DFT code, r²SCAN+rVV10 single point (4 atoms, 64 k-points, spin-polarised): 9 s on 4 vCPUs (Intel Xeon).", "Our DFT code, r²SCAN+rVV10 relaxation, 2 runs (4 atoms): 14 s (64 k-points, 6 steps) and 16 s (256 k-points, 3 steps) on 4 vCPUs (Intel Xeon).", "Our DFT code, r²SCAN+rVV10 single point with band energies, 2 runs (4 atoms, 64 k-points): 8 s (bands at 14 k-points) and 10 s (bands at 48 k-points) on 4 vCPUs (Intel Xeon)."]}}